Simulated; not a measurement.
{"material": "amorphous Ge₁₆Te₈₄", "family": "infrared chalcogenide glasses", "design": {"base": "Te", "second": "Ge", "second_percent": 16, "third": null, "third_percent": 0, "fourth": null, "fourth_percent": 0}, "nominal_atomic_percent": {"Ge": 16.0, "Te": 84.0}, "method": "One cell of this glass, which learned potentials quenched from the melt and DFT then relaxed. One cell's values scatter about the glass's. The melts were cooled under a load, which was chosen to bring six trial glasses near their measured densities. So fast a quench leaves more disorder than a real glass has, and the composition may really crystallise or unmix. VASP then calculated the cells in r²SCAN+rVV10 at one k-point, without spin. A cell counts as relaxed if no force is over 0.15 eV/Å. A learned potential proposes how the ions follow a strain or a field, and directions in which it slides are pinned. That can leave one cell's modulus a fifth too high. The moduli are Voigt's averages, an upper bound. Neighbours are counted within 0.4 Å of the sum of their covalent radii but not across four-membered rings, and their means are over the atoms. The mean bond length averages each kind of bond's median. The formation energy is from the elements' crystals and molecules, whose runs had their own cutoff and k-meshes, with no correction. The electrons' responses are plain r²SCAN's. The spectrum is of independent electrons on a finer mesh, with the empty bands raised by HSE06's shift. Tauc's line is fitted where α is 100,000 to 400,000 per cm. The index is at 1550 nm, from that spectrum alone. The index leaves out the defects' absorption, below the Tauc gap or under 0.25 eV in r²SCAN. A nearly gapless cell's index can be a fifth from the others'.", "check_against_measurements": {"summary": "Against measurements on chalcogenide films and glasses, this method's mean error, and its root-mean-square error in a change, were: density 3% low and 4% (32 cases, and 1 with no value); Young's modulus 14% low and 20% (32 cases); index 7% high and 11% (18 cases); dielectric constant κ 4% high and 24% (8 cases, and 2 with no value); Tauc gap 22% low and 29% (27 cases). Over amorphous materials of all sorts, they were 1% high and 2% for 50 bond lengths, and 1% high and 13% for 53 coordination numbers. Between like materials the Tauc gap did no better than predicting no change. There were too few cases to judge dielectric constant κ. No formation energy or thermal conductivity was compared.", "properties": {"density": {"bar": "met", "least_change_taken_as_resolved": "10%"}, "Young's modulus": {"bar": "missed, with an error in a change of 20%, against a bar of 13% and 44% for predicting no change", "least_change_taken_as_resolved": "22%"}, "refractive index": {"bar": "missed, with an error in a change of 11%, against a bar of 3.5% and 22% for predicting no change", "least_change_taken_as_resolved": "13%"}, "mean bond length": {"bar": "missed, with an error in a change of 2.7% among films, against a bar of 2% and 22% for predicting no change", "least_change_taken_as_resolved": "4%"}, "mean coordination number": {"bar": "missed, with an error in a change of 13% (15% among films), against a bar of 10% and 69% for predicting no change", "least_change_taken_as_resolved": "17%"}}, "failed": {"Tauc gap, between like materials": "an error in a change of 29%, against a bar of 9% and 24% for predicting no change"}}, "atoms_in_the_cell": {"Ge": 16, "Te": 84}, "density_g_per_cm3": 5.504, "youngs_modulus_gpa": 16.865, "mean_coordination": 2.48, "mean_bond_length_angstrom": 2.753, "formation_energy_ev_per_atom": 0.1, "bulk_modulus_gpa": 12.753, "shear_modulus_gpa": 6.59, "failures": [], "structure_from_the_learned_potential": {"cubic_cell_side_angstrom": 15.175, "positions_angstrom": {"Ge": [[11.609, 8.533, 3.736], [5.172, 8.815, 14.367], [4.919, 14.353, 5.882], [1.032, 6.849, 6.435], [13.976, 2.782, 9.52], [14.556, 0.632, 12.543], [7.317, 4.549, 4.965], [3.849, 5.882, 3.99], [0.51, 5.824, 10.235], [13.663, 13.75, 1.979], [1.385, 0.303, 9.4], [15.102, 0.573, 1.377], [12.605, 14.647, 9.532], [14.593, 8.108, 12.659], [4.703, 1.403, 8.924], [14.416, 12.127, 13.547]], "Te": [[1.183, 8.922, 14.356], [5.398, 2.899, 13.199], [10.147, 4.583, 0.447], [14.079, 5.539, 12.891], [5.017, 5.016, 6.128], [6.617, 5.467, 13.195], [10.846, 9.116, 6.124], [6.794, 3.955, 2.451], [6.873, 14.431, 2.537], [14.976, 10.39, 5.325], [14.335, 11.387, 1.087], [11.413, 5.54, 10.944], [3.631, 3.312, 0.846], [9.961, 15.046, 8.334], [5.731, 3.756, 9.378], [5.265, 8.459, 7.827], [9.452, 9.038, 9.765], [5.761, 6.586, 2.341], [7.826, 2.17, 6.028], [8.942, 6.55, 5.687], [11.145, 7.158, 0.013], [7.628, 1.553, 14.182], [2.295, 14.866, 0.777], [0.354, 8.568, 10.281], [1.493, 13.874, 13.483], [12.889, 4.854, 4.395], [6.232, 11.945, 9.475], [7.793, 8.338, 14.218], [13.787, 6.61, 0.583], [4.012, 6.767, 13.204], [11.896, 2.184, 5.31], [9.732, 6.864, 2.988], [0.047, 4.467, 5.872], [9.477, 12.225, 8.956], [8.808, 10.522, 3.663], [9.412, 4.011, 13.028], [10.159, 2.966, 7.601], [15.057, 13.555, 10.582], [3.396, 11.955, 9.586], [13.977, 7.517, 3.361], [9.722, 2.277, 3.46], [14.571, 2.537, 14.857], [7.428, 11.55, 1.339], [2.502, 8.019, 4.597], [11.454, 10.673, 2.203], [11.281, 1.619, 1.178], [2.38, 5.688, 8.299], [2.42, 14.566, 6.75], [11.089, 14.167, 2.237], [12.384, 9.545, 12.847], [13.986, 8.261, 6.8], [8.779, 10.56, 12.779], [8.781, 12.81, 5.295], [12.281, 1.851, 11.211], [2.829, 12.074, 3.961], [12.596, 14.146, 13.776], [3.683, 0.175, 10.974], [14.636, 13.875, 4.423], [1.08, 2.674, 10.754], [4.196, 9.126, 1.608], [9.264, 6.25, 9.346], [1.709, 4.256, 14.283], [10.833, 13.02, 11.496], [4.698, 11.207, 13.41], [2.076, 4.19, 3.013], [9.415, 12.406, 14.844], [8.931, 0.242, 10.977], [12.402, 12.141, 7.872], [0.099, 11.978, 7.628], [6.117, 9.215, 10.283], [11.615, 13.446, 5.358], [2.852, 9.887, 7.791], [8.294, 2.98, 10.112], [5.461, 1.192, 4.159], [2.432, 10.195, 12.034], [5.8, 14.793, 0.066], [5.334, 11.886, 5.166], [13.351, 5.282, 8.729], [3.108, 2.069, 6.954], [6.39, 14.772, 8.021], [3.431, 11.906, 1.24], [12.242, 9.314, 10.057], [14.023, 1.04, 7.6], [0.451, 1.325, 3.829]]}}, "structure_relaxed_by_dft": {"cubic_cell_side_angstrom": 15.304, "positions_angstrom": {"Ge": [[11.664, 8.604, 3.99], [5.232, 8.778, 14.314], [4.919, 14.395, 5.883], [0.995, 6.806, 6.452], [14.179, 2.754, 9.686], [14.427, 0.151, 12.91], [7.292, 4.692, 5.169], [3.784, 5.882, 3.918], [0.364, 5.893, 10.362], [13.974, 13.853, 1.994], [1.488, 0.4, 9.588], [0.075, 0.468, 1.278], [12.735, 14.73, 9.509], [14.413, 8.154, 12.804], [4.931, 1.413, 8.989], [14.398, 11.776, 13.859]], "Te": [[1.01, 9.021, 14.339], [5.68, 2.765, 13.043], [10.21, 4.521, 0.783], [14.08, 5.624, 13.149], [4.871, 5.042, 6.145], [7.14, 5.259, 13.332], [10.776, 9.379, 6.292], [6.819, 4.014, 2.68], [6.956, 14.763, 2.545], [15.013, 10.431, 5.392], [14.391, 11.355, 1.297], [11.624, 5.83, 10.96], [3.745, 3.489, 0.472], [10.15, 0.035, 8.365], [5.863, 3.871, 9.339], [5.316, 8.8, 7.549], [9.486, 9.428, 9.983], [5.781, 6.617, 2.381], [7.932, 2.34, 6.245], [8.811, 6.751, 5.941], [11.286, 7.11, 0.375], [7.652, 1.15, 14.106], [2.431, 14.891, 0.662], [15.238, 8.605, 10.391], [1.41, 13.882, 13.538], [12.912, 4.913, 4.548], [6.313, 12.096, 9.428], [7.865, 8.407, 14.197], [13.963, 6.618, 0.751], [4.338, 6.749, 12.767], [11.98, 2.238, 5.41], [9.764, 6.905, 3.258], [0.02, 4.417, 5.9], [9.608, 12.51, 8.657], [8.897, 10.56, 3.839], [9.685, 3.978, 13.426], [10.161, 3.2, 7.747], [15.172, 13.741, 10.696], [3.593, 12.187, 9.727], [14.051, 7.594, 3.527], [9.811, 2.136, 3.637], [14.683, 2.138, 14.753], [7.386, 11.328, 1.494], [2.461, 8.036, 4.616], [11.442, 10.682, 2.369], [11.557, 1.83, 1.407], [2.324, 5.991, 8.517], [2.48, 14.652, 6.888], [11.417, 14.367, 2.219], [12.285, 9.675, 13.328], [14.204, 8.314, 6.952], [8.596, 10.804, 12.866], [9.013, 13.105, 5.194], [12.51, 1.782, 11.418], [2.928, 11.795, 3.862], [12.507, 13.885, 13.975], [3.853, 0.245, 11.075], [14.872, 14.145, 4.467], [1.158, 2.789, 10.902], [4.028, 8.953, 1.329], [9.156, 6.506, 9.828], [2.432, 5.234, 14.07], [10.566, 13.108, 11.345], [4.631, 11.11, 13.294], [2.095, 4.289, 2.592], [9.234, 12.435, 15.128], [9.006, 0.344, 10.958], [12.69, 12.365, 7.905], [0.216, 12.035, 7.61], [6.352, 9.158, 10.074], [11.758, 13.68, 5.083], [2.861, 9.921, 8.144], [8.469, 3.532, 10.174], [5.421, 1.129, 4.174], [2.356, 9.97, 12.008], [5.866, 14.697, 0.005], [5.338, 11.913, 5.16], [13.438, 5.206, 8.782], [3.308, 2.015, 6.98], [6.523, 14.816, 7.996], [3.42, 11.797, 1.107], [12.114, 10.419, 10.615], [14.195, 1.004, 7.745], [0.552, 1.397, 3.689]]}}, "run_times": ["melt and quench on a learned NEP in LAMMPS, and an anneal on PET-MAD-S 1.6, 6 runs (100 atoms): 954 to 1,397 s each on 4 vCPUs (AMD EPYC).", "r²SCAN+rVV10 relaxation in VASP, 6 runs (100 atoms): 1,160 to 2,448 s each on 16 vCPUs (AMD EPYC, Intel Xeon).", "a step, with no result, 4 runs: 93 to 206 s each on 16 vCPUs (AMD EPYC, Intel Xeon).", "r²SCAN+rVV10 elastic constants in VASP, 6 runs (100 atoms): 974 to 2,295 s each on 16 vCPUs (AMD EPYC, Intel Xeon).", "HSE06 levels in VASP, 4 runs (100 atoms): 259 to 771 s each on 16 vCPUs (AMD EPYC).", "r²SCAN optical spectrum in VASP, 4 runs (100 atoms): 597 to 885 s each on 16 vCPUs (AMD EPYC, Intel Xeon)."]}